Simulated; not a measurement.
{"what": "The passage of one Mn atom through monolayer 1T-TiS₂ with two S vacancies, one in each face and as close as they can be.", "series": ["Metals through monolayer 1T-TiS₂ with two S vacancies, one in each face and as close as they can be (the metal changes)", "Mn through openings in monolayer 1T-TiS₂ (the opening changes)", "Mn through sheets with two chalcogen vacancies, one in each face and as close as they can be (the sheet changes)"], "method": "Plane-wave PAW DFT in our DFT code, with a smooth cutoff about 480 eV, Gaussian smearing of 0.05 eV, a dipole correction and a search for lower electronic states at each minimum and top. Structures, and every value that names no other method, are from r²SCAN+rVV10 on a shifted 2×2 k-mesh, at its own lattice constant. The values of HSE06+rVV10, rev-vdW-DF2, RPBE are single points at those structures, and not their own minima or saddles. HSE06's rVV10 has our DFT code's own fitted damping. RPBE has no dispersion. Each value under energies includes the change that r²SCAN+rVV10 gave on a shifted 4×4 k-mesh. The periodic cell is neutral, with one guest, and the sheet free-standing, with no substrate, metal film or field. Energies are static, with no zero-point or thermal terms, and with collinear spin and no spin–orbit coupling.", "search": "The learned potential PET-MAD-S 1.6 proposed the structures: it dropped the atom on up to ten spots of each face (or of one, where they're alike) and put it at 16 random places in the sheet, all within 3.2 Å of the defect's middle, and relaxed 14 ways through, of which 3 had their minima relaxed in DFT. The minima and tops given here were then relaxed in r²SCAN+rVV10, with every atom free and the cell fixed, the tops by a climbing elastic band. The atom was also dropped into the widest channel in r²SCAN+rVV10 itself. The path is the lowest over all those hops, which may be joined through copies by symmetry. Hops that looked far lower than the highest weren't climbed. No path was tried on which the atom stays behind in place of one of the sheet's, so a lower route may exist. The landings and the path were chosen on the coarser k-mesh. In choosing the deepest minimum, one more within 0.15 eV of the lowest was also compared on the finer one.", "lab_check": "The barriers are unchecked, as we found no measured one for a metal's passage through a known opening. Against related measurements, mostly on supported sheets or bulk crystals, r²SCAN+rVV10 missed two of our marks. Taking a top under the free atom's energy plus 0.3 eV as passable, it gave 4 of 5 reported outcomes (3 of them inferred with DFT's help), but not the only one that was blocked, Au at bilayer silica. For K on graphene it gave a binding 46% (0.46 eV) stronger, and a height just over 7% lower, than those on graphite, against marks of 25% and 7%. It met our marks on 6 bond lengths in graphene's holes (1.2% off on average; 4 are EXAFS fits of N-doped carbon powders) and on adatoms' sites and magnetism (5 of 6 right, but not Co's site).", "known_errors": "The search can miss a lower path or minimum. A second one, with other random starts and twice the effort, moved 5 of 58 random cases' barriers by over 0.1 eV: one down by 0.4 eV (53%), and four up by 8 to 14%. Another learned potential led DFT to a barrier over 0.1 eV lower in 2 of 27 (by 4 to 5%), and to such a deeper minimum in 1 of 28 (by 7% of its binding). Cells about twice as large moved 10 barriers by 0.05 eV on average (1.5% of their mean, but 45% of the smallest), and their binding energies by up to 7%, though the cases that depend most on the k-mesh weren't among them. In 4 cases VASP, on the same structures, differed by up to 0.02 eV in the barrier (at most 8%) and up to 0.13 eV in the binding energy (29% of that one).", "definitions": "A minimum counts if the guest has pulled none of the sheet's atoms from its place and lies within 4.0 Å of the defect's axis, or else only where no other was found. A landing is the lowest such one that an atom dropped from that side relaxed into, which can lie within the sheet, or at which the proposed paths stopped at over 1.9 Å from the middle on that side, if the way from there has the same top. A barrier is the path's top over that landing, so it leaves out the energy to get away again afterwards. The binding energy is the free atom's and the empty sheet's, less that of the deepest minimum that counts, which needn't lie on the path. A height is over the sheet's middle plane, as that lies about the atom. The solid metal is Mn started in its antiferromagnetic γ form, which in r²SCAN+rVV10 slides to bcc.", "empty_sheet": {"cell": "Ti16S30", "unstrained_lattice_constant_A": 3.411, "faces_are_alike": true, "widest_straight_channel_radius_to_the_nuclei_A": 2.22, "cell_moment_muB": {"r²SCAN+rVV10": 4.0, "HSE06+rVV10": 4.0, "rev-vdW-DF2": 3.29, "RPBE": 3.78}, "work_function_of_the_upper_face_eV": 5.61, "about": "This is the lowest form that was found from starts near the plain cut. One whose atoms have hopped to other sites could be lower.", "largest_move_as_the_opening_relaxed_A": 0.51}, "free_atom_moment_muB": {"r²SCAN+rVV10": 5.0, "HSE06+rVV10": 5.0, "rev-vdW-DF2": 5.0, "RPBE": 5.0}, "outcome": "In its deepest minimum the guest has opened a bond of the sheet, and pushed one S 2.3 Å from its site. That minimum still counts, as each atom keeps at least half of its bonds.", "energies": {"barrier_from_above_eV": {"r²SCAN+rVV10": 1.09, "HSE06+rVV10": 1.43, "rev-vdW-DF2": 0.89, "RPBE": 0.9}, "top_over_the_free_atom_eV": {"r²SCAN+rVV10": -2.16, "HSE06+rVV10": -1.53, "rev-vdW-DF2": -2.33, "RPBE": -1.84}, "top_over_the_solid_metal_eV": {"r²SCAN+rVV10": 1.29}, "deepest_minimum_over_an_adatom_on_the_perfect_sheet_eV": {"HSE06+rVV10": -0.03, "rev-vdW-DF2": 0.26, "RPBE": 0.28}, "top_over_an_adatom_on_the_perfect_sheet_eV": {"r²SCAN+rVV10": 1.39, "HSE06+rVV10": 1.4, "rev-vdW-DF2": 1.15, "RPBE": 1.18}}, "rates": {"about": "log₁₀ of the passages a second of an atom at the upper landing, by Arrhenius's law with an assumed, and not calculated, attempt frequency of 10¹³ per second. It leaves out getting away on the far side, and the atom's leaving by easier ways.", "at_100_C": {"r²SCAN+rVV10": -1.7, "HSE06+rVV10": -6.3, "rev-vdW-DF2": 1.0, "RPBE": 0.8, "spread_in_decades": 7.3}, "at_400_C": {"r²SCAN+rVV10": 4.8, "HSE06+rVV10": 2.3, "rev-vdW-DF2": 6.3, "RPBE": 6.3, "spread_in_decades": 4.0}}, "landing_from_above": {"height_A": 1.96, "nearest_neighbours_A": {"S": [2.23, 2.29, 2.31], "Ti": [2.78, 3.12, 3.12]}, "guest_hirshfeld_moment_muB": 4.05, "guest_bader_charge_e": 1.03, "sheet_bonds_opened": ["S–Ti from 2.51 to 4.10 Å"], "sheet_bonds_made": ["S–Ti from 4.40 to 2.49 Å"], "largest_move_of_a_sheet_atom_A": 2.31, "cell_moment_muB": {"r²SCAN+rVV10": 1.0, "HSE06+rVV10": 1.0, "rev-vdW-DF2": 1.18, "RPBE": 1.02}, "work_function_of_the_upper_face_eV": 5.07}, "top_of_the_path": {"height_A": -1.15, "nearest_neighbours_A": {"S": [2.19, 2.25, 2.28], "Ti": [2.76, 2.8, 2.97]}, "guest_hirshfeld_moment_muB": 3.81, "guest_bader_charge_e": 0.93, "sheet_bonds_opened": ["S–Ti from 2.30 to 3.88 Å", "S–Ti from 2.51 to 4.33 Å"], "sheet_bonds_made": ["S–Ti from 3.79 to 2.28 Å", "S–Ti from 4.40 to 2.44 Å"], "largest_move_of_a_sheet_atom_A": 3.04, "cell_moment_muB": {"r²SCAN+rVV10": 1.0, "HSE06+rVV10": 1.0, "rev-vdW-DF2": 0.11, "RPBE": 0.81}, "work_function_of_the_upper_face_eV": 5.18, "energy_of_bending_the_sheet_alone_eV": 1.94}, "path": {"about": "From above to below, in r²SCAN+rVV10, without the finer mesh. Energies count from the landing from above, and the images' include the smearing's entropy.", "steps": [{"minimum_eV": 0.0, "height_A": 1.96, "nearest_neighbours_A": {"S": [2.23, 2.29, 2.31], "Ti": [2.78, 3.12, 3.12]}}, {"hop": "climbed", "top_eV": 0.59, "images_height_A": [1.96, 1.56, 1.69, 1.81, 2.2, 1.78, 1.77, 1.77, 1.99], "images_eV": [0.0, 0.06, 0.39, 0.21, 0.18, 0.43, 0.59, 0.49, 0.49], "images_cell_moment_muB": [1.0, 1.0, 1.0, 1.0, 1.0, 1.0, 1.0, 1.0, 5.0], "its_dips_relaxed": [{"minimum_eV": 0.14, "height_A": 2.42, "nearest_neighbours_A": {"S": [2.32, 2.33, 2.38], "Ti": [2.63]}}]}, {"minimum_eV": 0.49, "height_A": 1.99, "nearest_neighbours_A": {"S": [2.37, 2.41, 2.41], "Ti": [2.72, 2.91]}}, {"hop": "climbed", "top_eV": 0.57, "images_height_A": [1.99, 2.02, 2.03, 2.03, 2.0], "images_eV": [0.49, 0.53, 0.57, 0.34, 0.17], "images_cell_moment_muB": [5.0, 5.0, 5.0, 3.0, 3.0]}, {"minimum_eV": 0.17, "height_A": 2.0, "nearest_neighbours_A": {"S": [2.34, 2.38, 2.41], "Ti": [2.8, 2.8]}}, {"hop": "a copy of another by symmetry", "top_eV": 1.09, "images_height_A": [2.0, 1.59, 1.09, 0.29, -0.21, -1.15, -1.88, -2.04, -1.96], "images_eV": [0.15, 0.34, 0.6, 0.92, 0.92, 1.09, 0.71, 0.25, 0.0], "images_cell_moment_muB": [1.0, 1.0, 1.0, 5.0, 4.8, 1.0, 1.0, 1.0, 1.0]}, {"minimum_eV": 0.0, "height_A": -1.96, "nearest_neighbours_A": {"S": [2.23, 2.29, 2.31], "Ti": [2.78, 3.12, 3.12]}}], "crosses_this_far_from_the_axis_A": 1.2, "higher_paths_tops_eV": [1.34, 1.35]}, "structures": {"about": "Cartesian positions in Å, from r²SCAN+rVV10, of the guest and of 24 of the sheet's atoms about its way.", "cell": [[13.645, 0.0, 0.0], [-6.822, 11.817, 0.0], [0.0, 0.0, 17.0]], "empty": ["Ti -1.10 1.92 0.00", "Ti -2.64 4.57 0.00", "S -0.89 3.58 1.48", "S -2.65 2.56 -1.48", "Ti 1.10 -1.92 0.00", "S 2.65 -2.56 1.48", "S 0.89 -3.58 -1.48", "Ti 2.85 1.65 -0.14", "S 4.23 0.52 1.38", "S 2.38 -0.47 -1.25", "Ti 0.89 4.48 -0.01", "S 2.57 3.41 1.38", "S 0.79 2.30 -1.25", "S -0.85 5.42 -1.43", "Ti 4.32 -1.47 -0.01", "S 4.38 2.52 -1.50", "Ti -4.32 1.47 0.01", "S -2.38 0.47 1.25", "S -4.23 -0.52 -1.38", "S -4.27 3.44 1.43", "Ti -0.89 -4.48 0.01", "Ti -2.85 -1.65 0.14", "S -0.79 -2.30 1.25", "S -2.57 -3.41 -1.38"], "landing_from_above": ["Mn -0.62 -0.39 2.03", "Ti -0.87 1.83 -0.14", "Ti -2.60 4.49 -0.14", "S -0.79 3.53 1.30", "S -2.54 2.47 -1.57", "Ti 0.93 -2.11 0.50", "S 2.80 -2.64 1.61", "S 0.89 -3.40 -1.34", "Ti 2.70 1.84 -0.14", "S 4.13 0.49 1.17", "S 0.92 0.19 0.41", "Ti 0.90 4.54 -0.23", "S 2.57 3.53 1.31", "S 0.90 2.52 -1.59", "S -0.85 5.47 -1.59", "Ti 4.58 -1.64 0.18", "S 4.33 2.50 -1.59", "Ti -4.33 1.51 -0.13", "S -2.49 0.58 1.30", "S -4.14 -0.54 -1.39", "S -4.23 3.45 1.31", "Ti -0.86 -4.60 0.01", "Ti -2.84 -1.64 0.24", "S -0.97 -2.63 1.73", "S -2.47 -3.34 -1.31"], "top_of_the_path": ["Mn 0.56 0.85 -1.24", "Ti -0.90 3.22 -1.62", "Ti -2.79 4.44 0.00", "S -0.79 2.94 0.64", "S -3.05 2.60 -1.82", "Ti 0.70 -1.84 0.01", "S 2.41 -2.44 1.57", "S 0.79 -3.63 -1.28", "Ti 2.90 1.66 -0.04", "S 4.19 0.52 1.59", "S 2.41 -0.46 -1.11", "Ti 1.01 4.52 0.02", "S 2.47 3.37 1.48", "S 1.36 2.82 -1.96", "S -0.89 5.49 -1.45", "Ti 4.26 -1.49 0.26", "S 4.46 2.58 -1.35", "Ti -4.59 1.60 -0.21", "S -1.03 -0.64 -1.24", "S -4.26 -0.52 -1.24", "S -4.22 3.27 1.43", "Ti -0.90 -4.58 0.33", "Ti -2.62 -1.82 0.01", "S -0.94 -2.42 1.58", "S -2.60 -3.63 -1.27"]}, "run_times": ["relaxation with r²SCAN+rVV10 in our DFT code (3 atoms): 6 s on 8 vCPUs (AMD EPYC).", "starting structures, relaxed by the learned potential PET-MAD-S 1.6 (46 atoms): 52 s on 4 vCPUs (AMD EPYC).", "r²SCAN+rVV10 relaxations in our DFT code, with searches for lower electronic states, 33 runs (46 to 47 atoms): 158 to 2,292 s each on 16 vCPUs (AMD EPYC, Intel Xeon).", "a search for resting places and paths, by the learned potential PET-MAD-S 1.6 (47 atoms): 1,053 s on 8 vCPUs (Intel Xeon).", "r²SCAN+rVV10 climbing elastic band in our DFT code, with a search for lower electronic states at its top, 11 runs (47 atoms): 1,050 to 4,615 s each on 16 vCPUs (AMD EPYC, AMD EPYC 9755, Intel Xeon, Intel Xeon 6975P-C).", "single points in our DFT code, with searches for lower electronic states, by r²SCAN+rVV10, rev-vdW-DF2, RPBE, 5 runs (1 to 47 atoms): 38 to 1,634 s each on 16 vCPUs (AMD EPYC, Intel Xeon, Intel Xeon 6975P-C).", "HSE06+rVV10 single point in our DFT code, started from r²SCAN+rVV10's, with searches for lower electronic states, 2 runs (47 atoms): 49 to 79 s each on one H100.", "single points in our DFT code, with searches for lower electronic states, by r²SCAN+rVV10 (46 atoms): 364 s on 16 vCPUs (Intel Xeon).", "HSE06+rVV10 single point in our DFT code, started from r²SCAN+rVV10's, with searches for lower electronic states, 2 runs (1 to 46 atoms): 14 to 57 s each on one H200.", "r²SCAN+rVV10 relaxation of the solid metal in our DFT code (2 atoms): 13 s on 8 vCPUs (AMD EPYC)."]}